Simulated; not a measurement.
{"formula": "AgIn2SbTe2", "space_group": "Cmc2_1", "property": "point defect", "of": {"defect": "Te vacancy"}, "method": {"name": "r²SCAN+rVV10 supercell at one k-point, searched from several starting structures in PBEsol, corrected for its size, and set against HSE06's band edges", "program": "VASP 6.6.1, with our DFT code for the band edges and the permittivity, and pydefect 0.10.1 for the correction", "known_error": "Seven anion vacancies' levels were 0.6 eV from measured ones on average; formation energies were 0.5 eV off for Schottky and Frenkel pairs, nearly all in halides, and a like calculation of neutral oxygen vacancies was 0.8 eV off."}, "notes": ["The remaining notes are on the crystal's structure and ground state.", "r²SCAN+rVV10 puts Cu's and Ag's filled d levels too high, so such a compound's gap is typically 0.6 to 1.1 eV too narrow, and can close."], "caution": "Some of these results are doubtful; see the notes after them.", "values": {"host_band_gap_eV": 0.47, "stable_charges": null, "transition_levels": [{"charges": "0/-1", "above_valence_band_eV": null, "below_conduction_band_eV": null}, {"charges": "-1/-2", "above_valence_band_eV": null, "below_conduction_band_eV": null}], "formation_energy_with_fermi_level_at_valence_band_top_eV": {"+2": 2.31, "0": 1.94, "-1": null, "-2": 1.98, "-3": 3.02}, "formation_energy_with_fermi_level_in_mid_gap_eV": null, "growth_for_these_energies": {"favours_the_defect": "most", "chemical_potentials_from_elements_at_0_K_eV": {"Te": -0.47}, "in_equilibrium_with": ["the phases into which the crystal would decompose, in its place", "elemental Sb", "solid InTe (structure by analogy)", "solid InSb from the Materials Project"]}, "opposite_growth": {"chemical_potentials_from_elements_at_0_K_eV": {"Te": -0.42}, "in_equilibrium_with": ["the phases into which the crystal would decompose, in its place", "elemental Ag", "solid InTe (structure by analogy)", "solid AgInTe₂ from the Materials Project"], "adds_to_formation_energy_eV": 0.05}, "unpaired_electrons": {"0": 0, "-1": 1, "-2": 0}}, "structure": {"cell": {"a": 13.727, "b": 7.895, "c": 7.571}, "sites": [["Ag", "4a", 0, 0.1789, 0], ["In", "8b", 0.154, 0.3202, 0.4859], ["Sb", "4a", 0, 0.1376, 0.3532], ["Te", "8b", 0.168, 0.3369, 0.8666]], "relaxed_in": "r²SCAN+rVV10", "starting_structure": "a calculated one from the Alexandria database"}, "ground_state": {"method": "r²SCAN+rVV10", "program": "our DFT code", "energy_above_hull_meV_per_atom": 85, "magnetic_order": "none"}, "notes_on_the_results": {"notes": ["Charges from +2 to −4 were calculated, in a supercell of 48 atoms whose images lie 10.9 Å apart. There, at one mean-value k-point, away from Γ, VASP relaxed 20 defect structures with PBEsol, and then, with r²SCAN+rVV10, the best at each charge that the defect held. A relaxation stops, often at its first step in the second functional, once it is predicted to gain under 4 meV more in the first or 8 meV in the second, and that gain is counted. One that runs out of steps may have up to 50 meV left. The size correction (after Kumagai and Oba) uses a static permittivity of 13.1 to 16.0 by axis, from our DFT code's perturbation theory with r²SCAN. That functional gives this crystal a direct gap of only 0.37 eV, so the permittivity is a rough one, from a coarse k-mesh that avoids the points of high symmetry.", "Aligned by the mean electrostatic potential, HSE06's valence-band top lies 0.17 eV below r²SCAN+rVV10's, and its conduction-band bottom 0.07 eV above r²SCAN+rVV10's, whose gap is 0.23 eV with the supercell's settings. These values leave out spin–orbit coupling, which narrows the ground state's gap by 0.08 eV. Unless it is said below, a deep level stays put while those edges move, so its depth changes by that edge's shift.", "No positive state was found to be stable in the gap (though the crossing (+2/0) lies only 0.19 eV inside the valence band). At a charge of 0 the hole has a wide orbital made of the band's own states, so that hole's energy is counted from the valence-band top, and moves with it from r²SCAN to HSE06.", "At a charge of 0, one Ag atom nearby moves 1.4 Å towards the site, and then has 3 In at 2.89 to 3.03 Å and 2 Sb at 2.92 to 2.98 Å. At a charge of −2, one In atom nearby moves 1.6 Å towards the site, and then has 1 Ag at 2.86 Å, 1 Sb at 2.99 Å, 1 Te at 3.06 Å and 1 In at 3.15 Å, while one other In atom moves 1.3 Å towards the site.", "At a charge of +2 it or the atoms near it can rearrange, but the best such structure that was found misses being stable by 0.37 eV where it comes nearest: one In atom nearby moves 1.4 Å away from the site, and then has 1 Sb at 2.77 Å, 2 Te at 2.82 to 2.87 Å and 1 Ag at 2.93 Å, while one other In atom moves 0.8 Å away from the site.", "These energies put the crystal 85 meV per atom above its competing phases of other formulas, so it is taken as level with them, which narrows the chemical potentials' range or fixes them.", "The charge −1 may be stable, since it gives way only to a state with a further hole in a wide orbital, which so small a cell favours. So its energy and levels aren't settled. That charge may be the lowest in mid-gap, so the energy there isn't settled. With the Fermi level at the valence-band top, Sb on Te's site and a distant vacancy of Sb together cost 0.7 eV less, so there this vacancy may turn into such a pair.", "These numbers aren't settled, and are only for information. The charges that came out stable are 0 and −2. With the Fermi level at the valence-band top, the formation energy came out at 1.96 eV at a charge of −1. Counted from the valence-band top, the runs put the level (0/−2) at 0.02 eV. In mid-gap the formation energy came out at 1.50 eV.", "With the Fermi level at the valence-band top, the formation energy is 2.65 eV at a charge of +1 and 4.00 eV at −4. By these runs those charges are never stable, and in a larger cell the defect may not keep them.", "No growth is in equilibrium with so unstable a crystal. Its own atoms' chemical potentials are on average 0.08 eV higher than those that are used, and one element's may be many times that, which would shift the formation energies, but not the levels.", "At a charge of −3, where it isn't stable, the last carriers may be the band's own, which only so small a cell holds near the defect. Its structure at a charge of −1 isn't described here, and may differ by bonds that are broken or made. Only the nearest neighbours are listed, so longer bonds may be left out."]}, "run_times": {"this_property": ["Our DFT code, r²SCAN single point, 2 runs (12 atoms): 17 s (3×3×3 k-mesh) and 32 s (96 k-points) on 4 vCPUs (AMD EPYC).", "Our DFT code, r²SCAN single point with band energies (12 atoms, 72 k-points, bands at 76 k-points): 24 s on 16 vCPUs (AMD EPYC).", "Our DFT code, r²SCAN single point with band energies, 5 runs (12 atoms, 72 k-points): from 34 s (bands at 7 k-points) to 37 s (bands at 10 k-points) on 4 vCPUs (AMD EPYC), summing to 2.9 min.", "Our DFT code, HSE06 single point with band energies, 2 runs (12 atoms, 36 k-points): 3.8 min (bands at 4 k-points) and 5.8 min (bands at 3 k-points) on 16 vCPUs (Intel Xeon).", "Our DFT code, HSE06 single point (12 atoms, 36 k-points): 4.2 min on 16 vCPUs (Intel Xeon).", "Our DFT code, r²SCAN single point with band energies (12 atoms, 60 k-points, bands at 4 k-points): 22 s on 4 vCPUs (Intel Xeon).", "Our DFT code, r²SCAN DFPT permittivity and Born charges with their ground state (12 atoms, 3×3×3 k-mesh): 3.1 min on 16 vCPUs (AMD EPYC).", "Our DFT code, r²SCAN DFPT Γ-point phonons with their ground state (12 atoms, 3×3×3 k-mesh): 54 min on 16 vCPUs (Intel Xeon).", "pydefect, finite-size charge corrections, 23 runs: 2 to 3 s each on 4 vCPUs, summing to 49 s.", "Its runs, timed or not, include those on the perfect crystal, and any on an element, but not those behind its hull of competing phases."]}}